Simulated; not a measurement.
{"formula": "Tl3TaS4", "space_group": "I-43m", "property": "an insulator's optical gap, which is its quasiparticle gap less the exciton's binding", "method": {"name": "G₀W₀ with the Bethe–Salpeter equation, starting from the crystal as relaxed in r²SCAN+rVV10", "program": "dft", "as_run": ["Optical gap by G₀W₀ and the Bethe–Salpeter equation, in the DFT code, from r²SCAN's states on its structure from r²SCAN+rVV10. Spin–orbit coupling, phonons and the ions' screening are left out."], "by_quantity": ["optical gap: G₀W₀ and the Bethe–Salpeter equation, for the lowest exciton, which may be dark or indirect"], "in_general": "The lowest singlet exciton's binding energy is taken off G₀W₀'s gap from r²SCAN, which copper can make 1 eV too low. Spin–orbit coupling, phonons and the ions' screening are left out. The result missed 45 measured optical gaps above 3 eV by 0.4 eV on average, against HSE06's 0.8. It was 0.3 eV too high in d⁰ and f⁰ oxides under 5 eV, probably partly because our basis is incomplete, and averaged 0.3 too low above 5 eV. The DFT code calculates the quasiparticle levels and solves the equation. Our own scripts extrapolate both in k-points and basis, subtract the binding from the gap, and use the Wannier–Mott formula for an exciton that is too wide.", "caveats": ["No parameter was fitted to measurement, but r²SCAN is G₀W₀'s usual start here because it came nearest to measured gaps in tests, which may have included this crystal."]}, "notes": ["Optical gap by G₀W₀ and the Bethe–Salpeter equation, in the DFT code, from r²SCAN's states on its structure from r²SCAN+rVV10. Spin–orbit coupling, phonons and the ions' screening are left out."], "structure": {"cell": {"a": 7.652}, "sites": [["Tl", "6b", 0, 0.5, 0.5], ["Ta", "2a", 0, 0, 0], ["S", "8c", 0.1718, 0.1718, 0.1718]], "relaxed_in": "r²SCAN+rVV10", "starting_structure": "a measured one from the Crystallography Open Database"}, "values": {"optical_gap_by_G₀W₀_and_the_Bethe–Salpeter_equation_in_eV": 3.46, "energy_of_the_lowest_direct_exciton_by_G₀W₀_and_the_Bethe–Salpeter_equation_in_eV": 3.48, "excess_of_the_least_direct_gap_over_the_band_gap_by_G₀W₀_before_the_exciton_in_eV": 0.03, "binding_energy_of_the_exciton_that_the_optical_gap_counts_in_eV": 0.19, "band_gap_by_G₀W₀_before_the_exciton_in_eV": 3.65, "is_found_to_have_a_dark_or_weak_lowest_exciton_with_no_bright_line_within_0.4_eV_(counted_as_no_if_its_brightness_isn't_calculated)": false}, "notes_on_the_results": {"notes": ["Band gap by G₀W₀: 3.65 eV, indirect, from N to H. The least direct gap is 3.67 eV, at N. Other k-points, in another valley or along a flat band, lie so near an edge in energy that whether the gap is direct is too close to tell. Taken at face value, the conduction band is 0.03 eV higher at N than at H.", "On r²SCAN's bands, all moved by one shift, the equation binds the lowest singlet exciton by 0.19 eV below the least direct gap, with an electronic permittivity of 5.77 in the random-phase approximation, after numerical corrections to the 0.21 and 0.19 eV that meshes of 216 and 512 k-points give. G₀W₀'s own levels, by a run on a coarse mesh, hardly change that.", "The lowest singlet (3 states alike) is dark, with an oscillator strength under 0.0001 per nm³. It sets the optical gap all the same, since it can still absorb a little, by itself or with a phonon. The first bright line lies about 65 meV above it.", "Optical gap: 3.46 eV, with a numerical error of about 0.06 eV. The binding energy is taken off the band gap, which lies a little under the least direct one.", "Spin–orbit coupling narrows r²SCAN's gap by 0.57 eV, which isn't included."], "on_the_method": {"uncertainty_of_the_calculation": {"optical gap": "0.06 eV"}}}, "run_times": {"this_calculation": ["G₀W₀@r²SCAN quasiparticle energies with their ground state, 6 runs (8 atoms): from 7 s (2 k-points, 547 bands, 100 eV screening cutoff) to 47 s (2 k-points, 2,190 bands, 260 eV screening cutoff) on 4 vCPUs (AMD EPYC), summing to 2.5 min.", "r²SCAN+rVV10 single point with band energies (8 atoms, 4×4×4 k-mesh, bands at 3 k-points): 6 s on 4 vCPUs (AMD EPYC).", "r²SCAN single point, 2 runs (8 atoms): 9 s (6×6×6 k-mesh) and 11 s (4×4×4 k-mesh) on 4 vCPUs.", "r²SCAN single point with band energies, 7 runs (8 atoms): from 6 s (4×4×4 k-mesh, bands at 32 k-points) to 24 s (6×6×6 k-mesh, bands at 53 k-points) on 4 vCPUs, summing to 84 s.", "r²SCAN DFPT permittivity and Born charges with their ground state (8 atoms, 5×5×5 k-mesh, 6×6×6 k-mesh for the field's response in a reduced basis, 10×10×10 k-mesh for the sum of the electric susceptibility): 49 s on 16 vCPUs (Intel Xeon).", "BSE@r²SCAN singlet and triplet excitons with their ground state and RPA screening, 5 runs (8 atoms): from 7 s (32 k-points, 8 valence and 5 conduction bands, 180 empty bands in the screening, 50 eV screening cutoff) to 4.3 min (8×8×8 k-mesh, 8 valence and 5 conduction bands, 180 empty bands in the screening, 50 eV screening cutoff) on 16 vCPUs, summing to 7.3 min.", "BSE@G₀W₀@r²SCAN singlet exciton with its quasiparticle energies and ground state (8 atoms, 32 k-points, 8 valence and 5 conduction bands, 509 empty bands in the screening, 100 eV screening cutoff): 2.4 min on 16 vCPUs (AMD EPYC).", "r²SCAN+SOC single point with band energies (8 atoms, 4×4×4 k-mesh, with a search for the band edges over many further k-points): 11 s on 16 vCPUs (Intel Xeon).", "Together these used 3.1 vCPU-hours."]}}